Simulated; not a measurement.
{"formula": "InWO4", "space_group": "P2_1/c", "property": "band gap", "method": {"name": "HSE06, without phonons or spin–orbit coupling", "program": "dft", "known_error": "In our one test on a magnet of a 4d or 5d metal HSE06's gap was about 2 eV wider than the measured one, and in 44 magnetic insulators of 3d metals it missed by 0.7 eV on average."}, "notes": ["Those differ slightly, which adds to the error of any difference between the runs, and can by itself fail a check.", "Whether the gap is direct is judged in the zone of the magnetic cell, which is twice as large as the crystal's primitive cell and folds its bands.", "Spin–orbit coupling, which is left out, may change this gap.", "An atomic sphere holds only a third to three quarters of a 4d or 5d ion's spin.", "The remaining notes are on the crystal's structure and ground state.", "The gap in r²SCAN+U may be too narrow, but a U on Mo or W can also open a gap in a crystal that is really a metal.", "The magnetic orders were compared without spin–orbit coupling, which is strong on W, and can change which is lowest.", "r²SCAN+U can choose the wrong magnetic order, or give one to a crystal that really has none.", "A U can give moments to a compound with one d electron that really has none, as it does the metal SrVO₃, and VO₂, whose ions really pair."], "caution": "Some of these results are doubtful; see the notes after them.", "structure": {"cell": {"a": 5.777, "b": 4.72, "c": 5.68, "beta": 110.22}, "sites": [["In", "2a", 0, 0, 0], ["W", "2d", 0.5, 0, 0.5], ["O", "4e", 0.1691, 0.1672, 0.3682], ["O", "4e", 0.3725, 0.7176, 0.6731]], "relaxed_in": "r²SCAN+U (U = 3 eV on W)", "starting_structure": "a calculated one from the Alexandria database"}, "values": {"band_gap_eV": 0.73, "gap_type": "indirect", "least_direct_gap_eV": 1.23, "band_gap_with_spin_orbit_eV": null, "sizes_of_the_largest_moments_within_atomic_spheres_μB": {"W": 0.45}}, "ground_state": {"method": "r²SCAN+U", "program": "dft", "energy_above_hull_meV_per_atom": 38, "band_gap_eV": 0.94, "band_gap_with_spin_orbit_eV": 0.93, "magnetic_order": "antiferromagnetic"}, "notes_on_the_results": {"notes": ["HSE06 can hold up moments and open a false gap in a compound of a 4d or 5d metal that is really a metal, as many ruthenates and molybdates are.", "HSE06 with spin–orbit coupling isn't set up here for magnets. The change that the coupling makes in r²SCAN+U would leave a gap of 0.72 eV, but what it does to this partly filled shell there needn't hold in HSE06.", "The remaining notes are on the crystal's structure and ground state.", "The crystal lies 38 meV per atom above another structure of this formula, one built by analogy with a form of AlWO₄, in space group Cmmm."]}, "run_times": {"this_property": ["HSE06 single point with band energies (24 atoms, 24 k-points, bands at 6 k-points, spin-polarised): 58 s on 16 vCPUs (AMD EPYC).", "PBEsol+U single point, 2 runs (24 atoms, 8 k-points, spin-polarised): 8 to 9 s each on 4 vCPUs (AMD EPYC).", "PBEsol+U search for the lowest filling of the orbitals (24 atoms, 8 k-points, spin-polarised, light settings): 62 s on 4 vCPUs (AMD EPYC).", "HSE06 single point with band energies (24 atoms, 24 k-points, bands at 6 k-points, spin-polarised): 5.8 min on 16 vCPUs (AMD EPYC).", "Together these used 1.9 vCPU-hours."]}}